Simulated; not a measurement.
{"formula": "AgIn3As2Te2", "space_group": "P-4m2", "property": "surface energy and work function", "of": {"face": "(1 0 1)", "terminations": ["Te, with In at 0.56 Å and Te at 0.99 Å beneath it as cut", "In, with As at 0.48 Å and In at 1.11 Å beneath it as cut"]}, "method": {"name": "r²SCAN+rVV10 on a slab", "program": "dft", "known_error": "In our r²SCAN tests, work functions were 0.2 eV too low on average and up to 0.7 (37 faces of 16 crystals), and five elements' mean surface energies within 21% of measurement; compounds' are untested."}, "notes": ["The surface stress is rough: in our test on one face of a metal, it went from 0.8 to 1.9 N/m with the mesh and the thickness.", "The cut breaks 3.4 In–As (2.65 Å), 1.7 Ag–Te (2.75 Å) and 1.7 In–Te (2.80 Å) bonds per nm², for the two new faces together.", "The slab's two sides differ, so its energy and stress are their means, and any pair of numbers is in the order of the terminations.", "The slab is bare and stoichiometric. A learned potential (PET-OMat) chose its cut and starting positions, from which r²SCAN+rVV10 relaxed it, with its middle held. A reconstruction may have been missed, and no other thickness was tried.", "The values leave out spin–orbit coupling.", "The remaining notes are on the crystal's structure and ground state.", "r²SCAN+rVV10 puts Cu's and Ag's filled d levels too high, so such a compound's gap is typically 0.6 to 1.1 eV too narrow, and can close."], "structure": {"cell": {"a": 4.389, "c": 12.742}, "sites": [["Ag", "1a", 0, 0, 0], ["In", "1d", 0, 0, 0.5], ["In", "2f", 0.5, 0.5, 0.2669], ["As", "2g", 0, 0.5, 0.3833], ["Te", "2g", 0, 0.5, 0.8693]], "relaxed_in": "r²SCAN+rVV10", "starting_structure": "a calculated one, made by putting other elements into a structure from the Materials Project or the Crystallography Open Database and relaxing it with the learned potential PET-OMat", "slab": {"atoms": 24, "thickness_A": 12.4, "surface_cell": {"a": 4.39, "b": 13.48, "gamma": 90.0}}}, "values": {"mean_surface_energy_J_per_m2": 0.7, "work_function_eV": [5.18, 3.92], "mean_tensile_surface_stress_averaged_over_directions_N_per_m": 0.4, "outer_atoms_move_out_from_slab_middle_A": [{"Te": 0.23}, {"In": -0.55}]}, "ground_state": {"method": "r²SCAN+rVV10", "program": "dft", "energy_above_hull_meV_per_atom": 10, "magnetic_order": "none"}, "notes_on_the_results": {"notes": ["Another cut of this face gives 0.65 J/m², as the mean of its two sides."]}, "run_times": {"this_property": ["The learned potential PET-OMat, first guess at the structure, which DFT may not use (8 atoms): 15 s on 4 vCPUs (Intel Xeon).", "The learned potential PET-OMat, screening and relaxations of candidate slabs, 3 runs (at most 112 atoms): from 34 s (1 face) to 5.0 min (14 faces) on 16 vCPUs (AMD EPYC), summing to 6.7 min.", "r²SCAN+rVV10 relaxation in a fixed cell, 3 runs (cell with vacuum): from 25 s (16 atoms, 36 k-points, 5 steps) to 82 s (24 atoms, 27 k-points, 6 steps) on 16 vCPUs, summing to 3.0 min.", "r²SCAN+rVV10 single point, 5 runs: from 62 s (16 atoms, 81 k-points, cell with vacuum) to 3.0 min (8 atoms, 1,040 k-points) on 4 vCPUs, summing to 10 min.", "r²SCAN+rVV10 single point (24 atoms, 65 k-points, cell with vacuum): 5 s on one H100 GPU.", "r²SCAN+rVV10 single point with band energies (16 atoms, 81 k-points, bands at 10 k-points, cell with vacuum): 38 s on 4 vCPUs (AMD EPYC).", "r²SCAN+rVV10 relaxation in a fixed cell (24 atoms, 27 k-points, cell with vacuum, 6 steps): 2.3 min on 16 vCPUs (Intel Xeon).", "r²SCAN+rVV10 single point (24 atoms, 65 k-points, cell with vacuum): 99 s on 16 vCPUs (Intel Xeon).", "Together these used 4.4 vCPU-hours and 5 s of an H100.", "These runs were for 4 cuts of its faces together."]}}